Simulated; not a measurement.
{"formula": "Y4Al3Sn", "space_group": "Pmm2", "property": "electric field gradients and quadrupole couplings", "method": {"name": "r²SCAN", "program": "dft", "known_error": "In our tests on 74 crystals, none a known magnet or with a U, 83 quadrupole couplings lay typically 10% from the measured ones, but small ones can be far off, and in four salts with nearly degenerate d orbitals Fe's Mössbauer splittings were mostly 1.6 to 3 times too large."}, "notes": ["The gradients are for atoms at rest. Vzz is the tensor's principal value of largest size. A coupling is the size of eQVzz/h, for the isotope's tabulated quadrupole moment Q (Stone, IAEA, INDC(NDS)-0833, 2021). A site's number counts its element's sites in the structure's order.", "Spin–orbit coupling is left out, which can move the gradients at and beside Sn. In our tests it moved some heavy elements' by next to nothing, and Bi's in Bi₂Se₃ by over half.", "The gradients are those of the magnetic state, whose order, uneven filling of the orbitals or slight distortion can give a site a gradient or an asymmetry that the structure's symmetry forbids. Where it makes a site's atoms differ, the largest is given. An NQR line leaves out the hyperfine field of that order, which would split it."], "caution": "Some of these results are doubtful; see the notes after them.", "values": {"sites": {"Y1": {"Vzz_1e21_V_per_m2": -2.33, "asymmetry": 0.4}, "Y2": {"Vzz_1e21_V_per_m2": 1.74, "asymmetry": 0.14}, "Y3": {"Vzz_1e21_V_per_m2": 2.57, "asymmetry": 0.2}, "Y4": {"Vzz_1e21_V_per_m2": -1.25, "asymmetry": 0.33}, "Al1": {"Vzz_1e21_V_per_m2": 0.48, "asymmetry": 0.49, "Vzz_axis": "along a", "isotope": "27Al", "quadrupole_coupling_size_MHz": 1.71, "highest_NQR_line_MHz": 0.491}, "Al2": {"Vzz_1e21_V_per_m2": 1.45, "asymmetry": 0.87, "Vzz_axis": "along a", "isotope": "27Al", "quadrupole_coupling_size_MHz": 5.14, "highest_NQR_line_MHz": 1.39}, "Al3": {"Vzz_1e21_V_per_m2": 0.71, "asymmetry": 0.51, "Vzz_axis": "along a", "isotope": "27Al", "quadrupole_coupling_size_MHz": 2.52, "highest_NQR_line_MHz": 0.723}, "Sn": {"Vzz_1e21_V_per_m2": -6.5, "asymmetry": 0.0}}}, "structure": {"cell": {"a": 4.188, "b": 4.442, "c": 11.177}, "sites": [["Y", "1a", 0, 0, 0], ["Y", "1b", 0, 0.5, 0.496], ["Y", "1c", 0.5, 0, 0.7128], ["Y", "1d", 0.5, 0.5, 0.2229], ["Al", "1a", 0, 0, 0.2839], ["Al", "1b", 0, 0.5, 0.7769], ["Al", "1c", 0.5, 0, 0.4286], ["Sn", "1d", 0.5, 0.5, 0.9356]], "relaxed_in": "r²SCAN", "starting_structure": "a calculated one from the Alexandria database"}, "ground_state": {"method": "r²SCAN", "program": "dft", "energy_above_hull_meV_per_atom": 43, "magnetic_order": "ferromagnetic", "kind_of_order_is_decided_in_this_method": false}, "notes_on_the_results": {"notes": ["By Löwdin's projections, Al1's p orbital along the axis of Vzz holds 0.76 electrons, and the two across it 0.92 each on average; Al2's p orbital along the axis of Vzz holds 0.70 electrons, and the two across it 0.90 each on average; Al3's p orbital along the axis of Vzz holds 0.76 electrons, and the two across it 0.92 each on average. These counts move charge from anions to cations, so they compare only between sites with like neighbours, and to about 0.03 electron. In our tests an imbalance of under 0.2 electron followed the gradient poorly.", "At Y1, Y2, Y3, Y4 and Sn, a coarser mesh of k-points may change the gradient by up to a quarter, or by 0.04 × 10²¹ V/m² where it is small.", "Where the asymmetry is near 1, Vzz's sign and axis say little.", "The remaining notes are on the crystal's structure and ground state.", "The magnetic order is undecided, since the lowest states are too close to rank with confidence. DFT often gives a metal weak moments that the real one lacks, so this one's may not be real."]}, "run_times": {"this_property": ["r²SCAN single point with electric field gradients, 2 runs (8 atoms, spin-polarised): 64 s (880 k-points) and 1.9 min (1,820 k-points) on 16 vCPUs (AMD EPYC).", "r²SCAN single point (8 atoms, 432 k-points, spin-polarised): 49 s on 16 vCPUs (AMD EPYC).", "Together these used 60 vCPU-minutes."]}}